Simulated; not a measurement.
{"formula": "FeHP2O7", "space_group": "P2_1/c", "property": "magnetic ground state among collinear orders", "method": {"name": "r²SCAN+U (U = 2.5 eV on Fe)", "program": "dft", "known_error": "On oxides and halides with a U in our tests, it told rightly whether a magnet has a net moment or is an antiferromagnet in 158 of 184, missed measured ordered moments by 0.3 μB on average, and gave an order to 10 of 11 that really have none. Its competing phases and elements may have used any of our builds. Put on one zero, their energies agreed within 0.13 meV per atom in nine of ten, but about one magnetic run in fifty ended in another state."}, "notes": ["The moments are spins alone, and a site's is that within a sphere whose radius is about 0.4 of its atom's shortest bond.", "A label such as O2 counts that element's sites, in the structure's order.", "In our tests on oxides, the gap in r²SCAN with a U missed measured ones by 0.5 eV on average, and was about as often too wide as too narrow."], "caution": "Some of these results are doubtful; see the notes after them.", "structure": {"cell": {"a": 7.409, "b": 8.307, "c": 9.828, "beta": 124.71}, "sites": [["Fe", "4e", 0.0457, 0.1977, 0.0225], ["H", "4e", 0.3839, 0.1173, 0.4943], ["P", "4e", 0.061, 0.5096, 0.2388], ["P", "4e", 0.4247, 0.7175, 0.3054], ["O", "4e", 0.0032, 0.5036, 0.3664], ["O", "4e", 0.0718, 0.1592, 0.6887], ["O", "4e", 0.0896, 0.1208, 0.4057], ["O", "4e", 0.2699, 0.7303, 0.6285], ["O", "4e", 0.3053, 0.5794, 0.3389], ["O", "4e", 0.36, 0.1511, 0.1503], ["O", "4e", 0.4607, 0.6449, 0.9262]], "relaxed_in": "r²SCAN+U (U = 2.5 eV on Fe)", "starting_structure": "a calculated one from the Materials Project"}, "values": {"magnetic_order": "antiferromagnetic", "kind_of_order_is_decided_in_this_method": true, "net_moment_μB_per_formula_unit": 0.0, "site_moments_μB": {"Fe": [4.03, -4.03], "O2": [0.07, -0.07], "O3": [0.06, -0.06], "O4": [0.08, -0.08], "O6": [0.07, -0.07]}, "list_of_orders": [{"order": "the ground state's order (spins opposed in all of the Fe–Fe pairs at 3.33 Å, none at 4.99 Å, all at 6.19 Å and all at 7.41 Å)", "energy_meV_per_magnetic_atom": -19.1}, {"order": "spins opposed in none of the Fe–Fe pairs at 3.33 Å, all at 4.99 Å, all at 6.19 Å and none at 7.41 Å", "energy_meV_per_magnetic_atom": -14.7}, {"order": "spins opposed in all of the Fe–Fe pairs at 3.33 Å, none at 4.99 Å, none at 6.19 Å and none at 7.41 Å", "energy_meV_per_magnetic_atom": -14.5}, {"order": "spins opposed in half of the Fe–Fe pairs at 3.33 Å, half at 4.99 Å, half at 6.19 Å and all at 7.41 Å", "energy_meV_per_magnetic_atom": -12.0}, {"order": "parallel spins", "energy_meV_per_magnetic_atom": 0}]}, "ground_state": {"method": "r²SCAN+U", "program": "dft", "energy_above_hull_meV_per_atom": 6}, "notes_on_the_results": {"notes": ["By their coarse meshes of k-points, the list's energies can be several meV off.", "The crystal lies 6 meV per atom above another structure of this formula, one from the Materials Project in space group P2_1/c too but with its atoms arranged differently.", "Spins are opposed in all of the Fe–Fe pairs at 3.33 Å.", "This is the lowest state found from 16 collinear starts. The list's distances and energies, per Fe, are from rougher runs with fewer k-points, on the structure relaxed from parallel spins. With the full k-points, and relaxed only where that promised a gain, this state lies 19.1 meV per Fe below parallel spins. Relaxing this order promised next to no gain, so its structure is the one to which the parallel start relaxed. The list leaves out further states, from −10.2 up."]}}